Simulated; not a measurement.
{"material": "P6₃/mmc Zn(0001) on Imm2 Cu₂SnTe₃(010)", "family": "joints between two conductors", "design": {"substrate": "Cu2SnTe3", "film": "Zn", "fit": 1}, "method": "One abrupt interface between two stoichiometric slabs in vacuum, at 0 K, with the film strained to the substrate. Indices are on the axes of each space group's standard setting. Each crystal was relaxed beforehand in r²SCAN+rVV10 in VASP. The learned potential PET-MAD ranked its faces and endings, and with D3 chose the arrangement, and but for magnetic metals and some other magnets set the film's thinning and inner displacements and each slab's far face, which DFT holds as they are. r²SCAN+rVV10 in our DFT code (PAW, 480 eV, dipole correction) relaxed up to 6 Å on each side of the interface, and the same atoms of each slab alone, for up to three pairs of endings. The values are those of the pair with the highest work of separation less the cost of its two cuts, which is the potential's less what the bare slabs gain in DFT.", "check_against_measurements": {"summary": "The works were compared with published values for 30 pairs. The 6 pairs of solid elements, whose values rest on estimated surface energies, were 0.27 J/m² off (root mean square), but the 24 of a metal on a carbide, nitride or boride, mostly measured as liquid drops and then raised by 28% (the median by which the solid metals' calculated surface energies exceed their liquids' measured surface tensions), were 1.3 J/m² too high on average, and their differences hardly beat predicting none (1.15 against 1.26 J/m²). The work functions of 41 faces, nearly all of elements, were 0.31 eV off, and 0.11 eV too low on average. Works between other compounds, and the distance, are unchecked. About a fifth of the library was added after this comparison: most of its magnets, ordered alloys and semimetals, every crystal of over 24 atoms, and those with Pr, Nd or a noble gas.", "properties": {"work of separation": {"bar": "missed, with an error in a change of 1.18 J/m², against a bar of 0.45 and 1.44 for predicting no change", "least_change_taken_as_resolved": "1.45 J/m²"}, "contact potential": {"bar": "missed, with an error in a change of 0.41 eV, against a bar of 0.30 and 0.82 for predicting no change", "least_change_taken_as_resolved": "0.45 eV"}}}, "warnings": ["Nothing tests how far the two crystals would react in time, or whether this interface could be grown. Other faces, endings or oxygen contents can give very different values."], "caution": "Some of these results are doubtful; see the notes after them.", "substrate": {"formula": "Cu2SnTe3", "space_group": "Imm2", "lattice_lengths_A": [4.349, 12.919, 6.039], "face": "(010)", "cells_in_the_ending": 1, "outer_planes_before_relaxing": "CuTe, SnTe at 2.3 Å", "on_the_relaxed_bare_face": "each element's outermost atom lies at a depth of 0.0 Å for Te, 0.7 Å for Cu and 2.4 Å for Sn", "bare_work_function_eV": 4.55}, "film": {"formula": "Zn", "space_group": "P6_3/mmc", "lattice_lengths_A": [2.628, 2.628, 4.727], "face": "(0001)", "cells_in_the_ending": 1, "outer_planes_before_relaxing": "Zn, Zn at 2.4 Å", "note": "The lattice lengths are the unstrained crystal's, and the bare levels the strained film's.", "bare_work_function_eV": 4.23}, "fit": "14 cells of Zn(0001) on 3 of Cu₂SnTe₃(010), with [1-100] along [100], in 78.8 Å² and 106 atoms; the film is strained by −1.5% and −4.4% in the plane and +6.5% along its normal", "values": {"work_of_separation_J_per_m2": 0.54, "shortest_distance_across_A": 2.54, "contact_potential_eV": -0.32}, "standard_errors": {}, "definitions": {"work_of_separation_J_per_m2": "The energy to part the interface into two relaxed slabs, with the film still strained.", "shortest_distance_across_A": "The shortest distance between an atom of the substrate and one of the film.", "contact_potential_eV": "The film's work function less the substrate's, on the bare faces that join."}, "search": ["the learned potential PET-MAD, with D3's dispersion, relaxed 32 placings, and has a work of separation of 0.77 J/m² for this one", "Cu₂SnTe₃ ends, before relaxing and in one cell of its face, in CuTe, SnTe at 2.3 Å", "Zn ends, before relaxing and in one cell of its face, in Zn, Zn at 2.4 Å"], "other_endings": [], "bonding": "shortest distance across 2.54 Å (Zn–Cu, the film's atom first); contacts within 1.17 times their covalent radii and 0.7 Å of both atoms' shortest: Zn–Cu 11.4 per nm² at 2.54–2.67 Å, Zn–Te 3.8 per nm² at 2.76–2.88 Å", "structure": {"cell_A": [[4.349, 0.0, 0.0], [0.0, 18.116, 0.0], [0.0, 0.0, 38.4]], "symbols": "Te Cu Sn Te Cu Te Te Cu Sn Te Cu Te Te Cu Sn Te Cu Te Te Cu Sn Te Cu Te Te Cu Sn Te Cu Te Te Cu Sn Te Cu Te Zn Zn Zn Zn Zn Zn Zn Zn Zn Zn Zn Zn Zn Zn Zn Zn Zn Zn Zn Zn Zn Zn Zn Zn Zn Zn Zn Zn Zn Zn Zn Zn Zn Zn Zn Zn Zn Zn Zn Zn Zn Zn Zn Zn Zn Zn Zn Zn Zn Zn Zn Zn Zn Zn Zn Zn Zn Zn Zn Zn Zn Zn Zn Zn Zn Zn Zn Zn Zn Zn", "substrate_atoms": 36, "positions_from_the_learned_potential_A": [[2.16, 4.52, 7.36], [4.34, 17.66, 8.07], [2.17, 3.2, 9.76], [4.34, 1.37, 9.81], [0.0, 0.0, 11.99], [2.17, 4.7, 12.11], [4.33, 1.77, 13.83], [2.15, 3.09, 14.12], [4.27, 0.1, 15.99], [2.14, 4.3, 16.42], [2.08, 3.02, 18.79], [4.26, 1.67, 18.28], [2.16, 10.56, 7.36], [4.34, 5.58, 8.07], [2.17, 9.24, 9.76], [4.34, 7.4, 9.81], [0.0, 6.04, 11.99], [2.17, 10.74, 12.11], [0.04, 7.75, 13.9], [2.21, 9.11, 14.13], [4.33, 6.13, 16.14], [2.28, 10.38, 16.43], [2.41, 9.22, 18.86], [0.2, 7.83, 18.34], [2.16, 16.6, 7.36], [4.34, 11.62, 8.07], [2.17, 15.28, 9.76], [4.34, 13.44, 9.81], [0.0, 12.08, 11.99], [2.17, 16.78, 12.11], [4.33, 13.76, 13.89], [2.16, 15.1, 14.06], [0.09, 12.21, 16.18], [2.09, 16.44, 16.3], [2.01, 15.51, 18.8], [4.23, 14.09, 18.26], [1.19, 14.76, 31.04], [1.89, 13.47, 28.53], [1.17, 14.77, 26.03], [1.87, 13.51, 23.68], [1.26, 14.74, 21.07], [1.19, 17.35, 31.04], [1.89, 16.06, 28.53], [1.17, 17.36, 26.03], [1.85, 16.07, 23.62], [1.26, 17.36, 20.45], [3.37, 16.06, 31.04], [4.06, 14.76, 28.53], [3.35, 16.06, 26.03], [4.01, 14.76, 23.06], [3.43, 16.1, 20.8], [1.19, 1.82, 31.04], [1.89, 0.53, 28.53], [1.17, 1.83, 26.03], [1.86, 0.51, 23.71], [1.28, 1.82, 21.04], [3.37, 0.53, 31.04], [4.06, 17.35, 28.53], [3.35, 0.54, 26.03], [4.04, 17.35, 23.24], [3.42, 0.52, 20.75], [1.19, 4.41, 31.04], [1.89, 3.12, 28.53], [1.17, 4.42, 26.03], [1.86, 3.09, 23.61], [1.19, 4.5, 20.6], [3.37, 3.12, 31.04], [4.06, 1.82, 28.53], [3.35, 3.12, 26.03], [4.02, 1.8, 23.11], [3.39, 3.22, 20.96], [1.19, 7.0, 31.04], [1.89, 5.71, 28.53], [1.17, 7.01, 26.03], [1.87, 5.69, 23.57], [1.19, 7.01, 20.85], [3.37, 5.71, 31.04], [4.06, 4.41, 28.53], [3.35, 5.71, 26.03], [4.05, 4.38, 23.5], [3.36, 5.73, 21.17], [1.19, 9.59, 31.04], [1.89, 8.29, 28.53], [1.17, 9.59, 26.03], [1.89, 8.31, 23.65], [1.16, 9.64, 21.03], [3.37, 8.29, 31.04], [4.06, 7.0, 28.53], [3.35, 8.3, 26.03], [4.07, 7.0, 23.48], [3.34, 8.31, 21.11], [1.19, 12.18, 31.04], [1.89, 10.88, 28.53], [1.17, 12.18, 26.03], [1.9, 10.9, 23.48], [1.16, 12.17, 21.21], [3.37, 10.88, 31.04], [4.06, 9.59, 28.53], [3.35, 10.89, 26.03], [4.07, 9.62, 23.36], [3.33, 10.89, 20.62], [3.37, 13.47, 31.04], [4.06, 12.18, 28.53], [3.35, 13.48, 26.03], [4.05, 12.21, 23.66], [3.34, 13.39, 20.74]], "relaxed_positions_A": [[2.16, 4.52, 7.36], [4.34, 17.66, 8.07], [2.17, 3.2, 9.76], [4.34, 1.37, 9.81], [0.0, 0.0, 11.99], [2.17, 4.7, 12.11], [4.31, 1.78, 13.8], [2.14, 3.08, 14.13], [4.27, 0.14, 15.98], [2.12, 4.3, 16.42], [2.04, 2.99, 18.82], [4.22, 1.69, 18.29], [2.16, 10.56, 7.36], [4.34, 5.58, 8.07], [2.17, 9.24, 9.76], [4.34, 7.4, 9.81], [0.0, 6.04, 11.99], [2.17, 10.74, 12.11], [0.04, 7.76, 13.87], [2.21, 9.11, 14.13], [4.31, 6.15, 16.12], [2.28, 10.4, 16.43], [2.45, 9.21, 18.89], [0.23, 7.89, 18.29], [2.16, 16.6, 7.36], [4.34, 11.62, 8.07], [2.17, 15.28, 9.76], [4.34, 13.44, 9.81], [0.0, 12.08, 11.99], [2.17, 16.78, 12.11], [4.33, 13.79, 13.86], [2.16, 15.11, 14.08], [0.09, 12.25, 16.15], [2.09, 16.45, 16.31], [2.02, 15.49, 18.84], [4.22, 14.12, 18.26], [1.2, 14.75, 31.0], [1.9, 13.45, 28.49], [1.18, 14.75, 25.99], [1.88, 13.47, 23.61], [1.23, 14.7, 21.12], [1.2, 17.33, 31.0], [1.9, 16.04, 28.49], [1.18, 17.34, 25.99], [1.87, 16.06, 23.57], [1.23, 17.32, 20.6], [3.38, 16.04, 31.0], [4.07, 14.75, 28.49], [3.36, 16.05, 25.99], [4.03, 14.75, 23.26], [3.41, 16.06, 20.91], [1.2, 1.81, 31.0], [1.9, 0.51, 28.49], [1.18, 1.81, 25.99], [1.88, 0.5, 23.64], [1.24, 1.78, 21.07], [3.38, 0.51, 31.0], [4.07, 17.33, 28.49], [3.36, 0.52, 25.99], [4.05, 17.34, 23.34], [3.39, 0.49, 20.77], [1.2, 4.39, 31.0], [1.9, 3.1, 28.49], [1.18, 4.4, 25.99], [1.88, 3.09, 23.59], [1.17, 4.44, 20.75], [3.38, 3.1, 31.0], [4.07, 1.81, 28.49], [3.36, 3.11, 25.99], [4.05, 1.78, 23.26], [3.37, 3.16, 21.05], [1.2, 6.98, 31.0], [1.9, 5.69, 28.49], [1.18, 6.99, 25.99], [1.89, 5.68, 23.59], [1.18, 6.97, 20.76], [3.38, 5.69, 31.0], [4.07, 4.39, 28.49], [3.36, 5.69, 25.99], [4.07, 4.38, 23.46], [3.34, 5.71, 21.13], [1.2, 9.57, 31.0], [1.9, 8.28, 28.49], [1.18, 9.58, 25.99], [1.9, 8.27, 23.58], [1.17, 9.59, 21.08], [3.38, 8.28, 31.0], [4.07, 6.98, 28.49], [3.36, 8.28, 25.99], [4.08, 6.98, 23.48], [3.34, 8.26, 21.14], [1.2, 12.16, 31.0], [1.9, 10.86, 28.49], [1.18, 12.16, 25.99], [1.9, 10.87, 23.51], [1.18, 12.13, 21.13], [3.38, 10.86, 31.0], [4.07, 9.57, 28.49], [3.36, 10.87, 25.99], [4.07, 9.59, 23.45], [3.35, 10.85, 20.75], [3.38, 13.45, 31.0], [4.07, 12.16, 28.49], [3.36, 13.46, 25.99], [4.06, 12.18, 23.59], [3.35, 13.37, 20.77]], "largest_force_eV_per_A": 0.028}, "notes_on_the_results": {"warnings": ["Cu₂SnTe₃ has few states at its Fermi level, which its faces, strain or doping can therefore move, and it's calculated without spin–orbit coupling."]}, "run_times": ["structure search with the learned potential PET-MAD and D3 (106 atoms): 124 s on 16 vCPUs (Intel Xeon).", "r²SCAN+rVV10 relaxation of a slab in our DFT code, 3 runs (36 to 106 atoms): 48 to 292 s each on 16 vCPUs (Intel Xeon).", "r²SCAN+rVV10 single point of a slab in our DFT code (106 atoms): 317 s on 60 vCPUs (Intel Xeon).", "r²SCAN+rVV10 single point of a slab in our DFT code, 2 runs (36 to 70 atoms): 175 to 225 s each on 16 vCPUs (Intel Xeon)."]}